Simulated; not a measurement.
{"formula": "C13H10Cl2N2PdS", "space_group": "P-1", "property": "Bader charges", "method": {"name": "r²SCAN+rVV10, with Bader's analysis of the density", "program": "our DFT code", "known_error": "In our tests on over 100 crystals, our DFT code's and VASP's mean charges of an element differed by 0.01 e in the median, and by about 0.3 e at most, in perchlorates, where our DFT code's match a calculation with all the electrons."}, "notes": ["Sites are numbered by element in the order of the structure's list, and are given only where an element's atoms differ by 0.05 e or more.", "A Bader charge is not an oxidation state: in a salt it's usually smaller, and in an alloy it also counts how the atoms share the space.", "Our own script averages the atoms' charges, and gives any maximum of the density on a bond between two like atoms of a non-metal or metalloid to those atoms."], "caution": "The crystal's structure or ground state is in some doubt; see the notes after the results.", "values": {"mean_charges_e": {"N": -0.58, "H": 0.08, "Pd": 0.58, "C": 0.04, "S": 0.11, "Cl": -0.42}, "charges_of_unlike_sites_e": {"C1": 0.03, "C2": 0.02, "C3": -0.02, "C4": 0.02, "C5": 0.43, "C6": -0.09, "C7": -0.15, "C8": 0.0, "C9": 0.38, "C10": 0.0, "C11": -0.16, "C12": -0.02, "C13": 0.0, "Cl1": -0.25, "Cl2": -0.59}, "mean_basin_volumes_Å3": {"N": 11.5, "H": 6.5, "Pd": 20.8, "C": 10.2, "S": 20.0, "Cl": 31.6}}, "structure": {"cell": {"a": 7.151, "b": 8.648, "c": 11.021, "alpha": 105.06, "beta": 92.83, "gamma": 96.59}, "sites": [["N", "2i", 0.2247, 0.0881, 0.0074], ["N", "2i", 0.266, 0.9444, 0.9716], ["H", "2i", 0.0844, 0.4449, 0.3623], ["H", "2i", 0.0894, 0.4602, 0.8413], ["H", "2i", 0.1406, 0.3704, 0.135], ["H", "2i", 0.179, 0.9699, 0.3845], ["H", "2i", 0.2311, 0.3703, 0.9359], ["H", "2i", 0.2623, 0.0942, 0.7865], ["H", "2i", 0.2902, 0.3665, 0.7809], ["H", "2i", 0.3322, 0.9744, 0.5664], ["H", "2i", 0.41, 0.6951, 0.5019], ["H", "2i", 0.4378, 0.5394, 0.6615], ["Pd", "2i", 0.2784, 0.8125, 0.0935], ["C", "2i", 0.1151, 0.325, 0.3159], ["C", "2i", 0.1286, 0.2104, 0.3831], ["C", "2i", 0.1446, 0.2826, 0.1891], ["C", "2i", 0.1706, 0.055, 0.3284], ["C", "2i", 0.1882, 0.1281, 0.1323], ["C", "2i", 0.2019, 0.012, 0.2022], ["C", "2i", 0.2313, 0.4362, 0.8639], ["C", "2i", 0.3006, 0.9734, 0.7576], ["C", "2i", 0.3087, 0.884, 0.8464], ["C", "2i", 0.3379, 0.9047, 0.6349], ["C", "2i", 0.3594, 0.7273, 0.8113], ["C", "2i", 0.3829, 0.7475, 0.599], ["C", "2i", 0.3961, 0.6595, 0.6874], ["S", "2i", 0.3909, 0.6212, 0.9278], ["Cl", "2i", 0.0928, 0.2624, 0.5424], ["Cl", "2i", 0.3049, 0.6844, 0.2515]], "relaxed_in": "r²SCAN+rVV10", "starting_structure": "a measured one from the Crystallography Open Database"}, "ground_state": {"method": "r²SCAN+rVV10", "program": "our DFT code", "energy_above_hull_meV_per_atom": 346, "magnetic_order": "none"}, "notes_on_the_results": {"notes": ["The remaining notes are on the crystal's structure and ground state.", "In our tests on crystals of molecules, so narrow a gap in r²SCAN+rVV10 was typically 25 to 40% narrower than HSE06's."]}, "run_times": {"this_property": ["Our DFT code, r²SCAN+rVV10 single point with Bader charges (58 atoms, 72 k-points): 41 s on 16 vCPUs (Intel Xeon)."]}}